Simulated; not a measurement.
{"formula": "Ba4Y2Cu5FeO14", "space_group": "Cmmm", "property": "magnetic moments under pressure", "method": {"name": "r²SCAN+U (U = 2.5 eV on Fe), from cells of slightly less and more volume with the shape and atoms relaxed, at 0 K", "program": "dft", "known_error": "In our tests of r²SCAN on three strongly magnetic metals, the net moment's fall with pressure was within 12% of the measured one in two of them, but three times too small in YFe₂, and in 29 crystals whose d ln m/d ln V was 1 or more, another meta-GGA found no magnetic order in half, and typically differed by a factor of two in the rest."}, "notes": ["The remaining notes are on the crystal's structure and ground state.", "r²SCAN binds monovalent Cu in oxides too weakly against divalent Cu and the metal, by about 0.1 eV for each Cu atom in our test against measurement. So it makes Cu₂O unstable against CuO and Cu, though the real one is stable.", "r²SCAN+U can choose the wrong magnetic order, or give one to a crystal that really has none."], "caution": "The crystal's structure or ground state is in some doubt; see the notes after the results.", "structure": {"cell": {"a": 7.716, "b": 23.421, "c": 3.833}, "sites": [["Ba", "8p", 0.2488, 0.4072, 0], ["Y", "4e", 0.25, 0.25, 0], ["Cu", "2c", 0.5, 0, 0.5], ["Cu", "4j", 0, 0.1798, 0.5], ["Cu", "4j", 0, 0.3217, 0.5], ["Fe", "2d", 0, 0, 0.5], ["O", "4h", 0.2497, 0, 0.5], ["O", "4i", 0, 0.1892, 0], ["O", "4i", 0, 0.3112, 0], ["O", "4j", 0, 0.078, 0.5], ["O", "4j", 0, 0.4207, 0.5], ["O", "8q", 0.2489, 0.1892, 0.5]], "relaxed_in": "r²SCAN+U (U = 2.5 eV on Fe)", "starting_structure": "a calculated one from the Alexandria database"}, "values": {"log_moment_slope_with_log_volume": 0.22, "hydrostatic_bulk_modulus_GPa": 117}, "ground_state": {"method": "r²SCAN+U", "program": "dft", "energy_above_hull_meV_per_atom": 31, "magnetic_order": "antiferromagnetic"}, "notes_on_the_results": {"notes": ["With 2% less and more volume (steps of 0.02 in ln V), and the shape and atoms relaxed, in the same magnetic order, the pressure changes by +2.50 and −2.19 GPa, which is a bulk modulus of 117 GPa. Each 1% of volume changes a by 0.18%, b by 0.59% and c by 0.22%.", "The integral of the spin density's size, which is 0.24 μB per atom, changes by −0.48% when squeezed and by +0.40% when stretched, so d ln m/d ln V is 0.22.", "The remaining notes are on the crystal's structure and ground state.", "The crystal comes out as a metal with its U, which suits insulators: a U favours moments, and an order of charges or orbitals that would open a gap can be missed."]}, "run_times": {"this_property": ["r²SCAN+U relaxation in a fixed cell, 5 runs (52 atoms, 160 k-points, spin-polarised): from 3.5 min (3 steps) to 7.1 min (5 steps) on 16 vCPUs (AMD EPYC), summing to 27 min.", "r²SCAN+U relaxation in a fixed cell (52 atoms, 160 k-points, spin-polarised, 5 steps): 12 min on 32 vCPUs (AMD EPYC).", "Together these used 13 vCPU-hours."]}}